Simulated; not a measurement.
{"material": "amorphous SiO₂/largely crystalline HfO₂ with an oxide layer of 50% Ge and 50% Sr, at 3.6×10¹⁴ cations/cm²", "family": "thinner and thicker dipole layers between amorphous silica and largely crystalline hafnia", "design": {"dopant": "Sr", "codopant": "Ge", "share": 50, "cations": 4}, "added_cations_1e14_per_cm2": {"Ge": 1.81, "Sr": 1.81}, "method": "Learned potentials made this structure. NEP89 quenched the two films, and PET-MAD relaxed them, and then, with every mass set to 25 u, melted the middle of the stack at 5000 K, held it at 3200 K for 4.5 ps, cooled it to 1400 K in 9 ps and then to 100 K, and relaxed it. r²SCAN at 500 eV (PAW, Γ point, dipole correction) then relaxed it for up to 12 steps, towards 0.12 eV/Å. Atoms tagged 0 stayed where the potentials put them, and those tagged 2 moved as one body. The undoped stacks' and crystalline oxides' values were calculated beforehand in the DFT code, with the same PAW files. A threshold shift is the vacuum step of a blank, which is the same stack with a layer of HfO₂, less this stack's. The blank's layer has as many cations as this one. What HSE06 adds to the blank is taken from a blank with eight. No cell was tested for whether bonds still join the silica to the hafnia.", "check_against_measurements": "At this dose the method failed its check. With La, Al and Y, mean shifts from the blank were 0.165 V off, where predicting no shift gives 0.166, though the three came out in the measured order. From the stack with no layer, which wasn't the check's zero, they were 0.05 V off. The measured values were interpolated or scaled from other doses, and the other elements and quantities are unchecked at this one. No measured shift was compared for Ge. Measured with Sr alone, in other stacks: the most negative of five caps of unknown dose (Kirsch et al., Applied Physics Letters, 2008), whose shifts were 0.25 to 0.6 V in size (Sivasubramani et al., VLSI Symposium 2007).", "limits": "There is no silicon channel, gate metal or fixed charge, and the layer was put at the interface by hand. The potentials have no explicit long-range electrostatics. PET-MAD's energies favour large dipoles more than r²SCAN's do, so it probably exaggerates differences between layers. The slab's free faces can set its gap. The melt's height is fixed by an assumed volume for each oxide, which the added thickness mostly repeats.", "note": "This is one small glass. Its step scatters from glass to glass by 0.6 to 1.2 V, depending on the layer, so only the mean of many is a prediction. A state's shares are as the DFT code divides it among the atoms, and another division would give other shares.", "zero_of_the_shifts": "The blank only adds HfO₂ to HfO₂, which should shift nothing, yet its vacuum step lies 0.21 ± 0.05 V from that of the stack with no layer, for an unknown cause. So the zero of these shifts is unsure by about that much, and those from the blank were mostly more negative than the measured ones.", "threshold_shift_of_all_cells_V": {"mean": -0.44, "standard_error": 0.072, "cells": 128, "mean_from_the_stack_with_no_layer": -0.226}, "r2SCAN": {"vacuum_step_hafnia_less_silica_eV": -0.415, "slab_gap_eV": 4.111, "highest_filled_state_shares": {"Si": 0.0, "O": 0.95, "Hf": 0.03, "Ge": 0.01, "Sr": 0.0}, "lowest_empty_state_shares": {"Si": 0.2, "O": 0.67, "Hf": 0.02, "Ge": 0.02, "Sr": 0.09}, "threshold_shift_V": -0.941, "largest_force_left_eV_per_angstrom": 0.105, "dopants": {"Ge": {"effective_coordination_number": 3.95, "oxygen_bond_angstrom": 1.75, "share_of_its_oxygens_on_Si": 0.29, "share_of_its_oxygens_on_Hf": 0.57}, "Sr": {"effective_coordination_number": 4.46, "oxygen_bond_angstrom": 2.535, "share_of_its_oxygens_on_Si": 0.64, "share_of_its_oxygens_on_Hf": 0.36}}, "Si_O_Si_bridges": 44, "oxygens_on_one_Si": 8, "O_O_bonds": 0}, "structure_from_the_learned_potentials": {"cell_angstrom": [10.5, 10.5, 28.0], "elements": "Si Si O O O O Si Si O Si Si Si O O Si O O O O O Si Si Si O Si Si O O Si Si O Si O O O O O Si Si O O O O O O O O O O O Si O Si O O O Si O O O Si O O O O O O O O Si Si O O O O O O O O Hf Hf O Hf Hf O O Hf O O Hf Hf O O O Hf O O O O O O O Hf O O Hf Hf Hf Hf O O Hf Hf O O O Hf Hf O O O O O O Hf O O Hf Hf O O O O Hf O O Hf O O O Hf O Hf O Ge Ge O O O O Sr Sr O O", "tags": "0101000101110111110101010110000011101111000110111011010110100001100110101222221122222221122112121212111111122221122122211121221212122111112211111111111111", "positions_angstrom": [[0.085, 1.847, 6.35], [1.244, 8.414, 9.471], [5.733, 1.923, 9.013], [1.348, 4.714, 11.075], [9.48, 2.924, 5.719], [9.494, 8.159, 6.29], [8.336, 3.964, 6.346], [0.215, 9.016, 14.03], [6.788, 7.422, 6.06], [2.983, 4.434, 11.05], [6.837, 1.634, 10.165], [2.898, 10.464, 13.648], [6.843, 3.628, 5.771], [3.557, 5.957, 11.085], [4.77, 7.028, 11.139], [9.985, 2.924, 15.646], [5.934, 6.201, 11.934], [6.898, 9.256, 12.85], [8.656, 5.58, 6.241], [8.026, 6.834, 13.282], [0.212, 9.227, 6.641], [10.241, 4.52, 10.958], [4.4, 2.756, 8.618], [9.451, 4.095, 12.294], [8.275, 7.118, 6.722], [8.943, 7.076, 9.763], [1.655, 9.488, 10.54], [4.267, 8.167, 5.279], [3.259, 9.254, 6.029], [3.869, 7.798, 8.397], [1.657, 8.867, 5.918], [5.261, 3.991, 6.032], [8.284, 1.822, 13.11], [9.193, 5.498, 10.156], [1.185, 7.752, 14.374], [4.216, 2.88, 5.407], [2.434, 1.469, 13.948], [5.534, 9.822, 12.1], [6.738, 5.823, 13.314], [3.517, 3.52, 9.782], [1.594, 2.156, 5.801], [10.28, 0.24, 6.154], [2.362, 7.375, 8.825], [4.919, 7.639, 9.637], [1.334, 9.987, 13.24], [8.092, 7.309, 8.342], [8.338, 1.467, 9.437], [2.82, 0.806, 17.066], [7.124, 2.968, 11.063], [3.715, 9.208, 7.599], [8.052, 3.217, 12.415], [8.089, 7.929, 10.871], [5.203, 6.975, 5.958], [7.127, 4.236, 13.325], [8.313, 3.641, 7.926], [4.653, 8.458, 11.906], [8.118, 8.23, 12.48], [0.012, 2.103, 7.952], [10.473, 7.52, 9.952], [4.516, 6.73, 7.398], [3.172, 1.799, 6.078], [5.078, 5.465, 5.332], [3.427, 1.845, 7.689], [3.579, 3.579, 12.296], [10.162, 3.138, 10.106], [3.462, 0.288, 5.522], [4.916, 3.97, 7.644], [4.343, 0.188, 12.844], [6.227, 0.326, 10.97], [9.313, 2.744, 8.82], [2.521, 7.92, 15.259], [0.502, 9.185, 8.26], [10.444, 7.491, 17.632], [4.285, 4.302, 20.908], [1.809, 2.547, 22.666], [4.618, 6.052, 22.72], [9.868, 2.545, 22.721], [1.809, 6.05, 22.667], [5.584, 2.528, 18.665], [9.106, 6.013, 17.104], [3.175, 9.549, 21.193], [7.058, 9.551, 22.665], [5.763, 7.798, 22.295], [0.511, 4.294, 22.296], [4.285, 0.8, 20.909], [1.758, 7.8, 20.708], [0.51, 7.796, 22.295], [9.974, 9.442, 15.358], [8.016, 7.829, 16.974], [0.514, 0.795, 22.296], [8.426, 9.548, 21.193], [6.024, 6.027, 14.726], [4.978, 4.322, 17.113], [9.538, 0.796, 20.908], [4.069, 2.498, 17.157], [7.008, 7.796, 20.708], [0.425, 9.54, 18.9], [1.809, 9.547, 22.666], [5.664, 6.2, 18.408], [7.059, 6.051, 22.668], [0.425, 2.47, 18.995], [0.001, 0.769, 17.254], [6.599, 4.351, 18.583], [2.061, 3.776, 16.696], [5.617, 9.655, 18.776], [1.607, 7.885, 18.629], [1.579, 4.195, 18.642], [3.174, 6.051, 21.194], [5.76, 0.798, 22.296], [4.617, 9.548, 22.72], [7.056, 2.547, 22.665], [4.174, 9.727, 17.328], [9.505, 9.461, 17.365], [9.868, 6.046, 22.718], [1.758, 4.298, 20.71], [3.317, 9.311, 14.75], [8.424, 2.545, 21.194], [8.425, 6.046, 21.193], [4.615, 2.552, 22.721], [2.981, 9.52, 19.037], [5.35, 0.86, 16.815], [4.401, 2.909, 15.051], [9.535, 4.294, 20.909], [8.17, 9.581, 18.994], [3.175, 2.551, 21.193], [7.008, 0.798, 20.709], [8.086, 2.576, 19.107], [5.76, 4.3, 22.297], [9.465, 2.52, 17.556], [7.005, 4.3, 20.71], [8.114, 6.066, 19.036], [1.758, 0.801, 20.708], [9.536, 7.797, 20.906], [6.748, 7.898, 18.534], [3.302, 6.532, 15.276], [2.492, 6.042, 18.949], [6.767, 0.869, 18.557], [1.713, 4.118, 14.046], [4.286, 7.8, 20.907], [9.868, 9.546, 22.72], [1.49, 0.781, 18.602], [10.259, 4.606, 18.006], [4.935, 6.167, 16.326], [2.447, 8.382, 16.827], [3.116, 3.085, 13.911], [0.71, 4.145, 15.474], [10.282, 5.613, 15.528], [8.046, 0.982, 17.017], [2.958, 2.614, 18.981], [5.256, 8.099, 16.808], [10.444, 0.406, 11.314], [7.007, 2.282, 15.144], [7.81, 4.252, 16.981], [9.59, 8.897, 12.807]]}, "structure_after_r2SCAN": {"cell_angstrom": [10.5, 10.5, 28.0], "elements": "Si Si O O O O Si Si O Si Si Si O O Si O O O O O Si Si Si O Si Si O O Si Si O Si O O O O O Si Si O O O O O O O O O O O Si O Si O O O Si O O O Si O O O O O O O O Si Si O O O O O O O O Hf Hf O Hf Hf O O Hf O O Hf Hf O O O Hf O O O O O O O Hf O O Hf Hf Hf Hf O O Hf Hf O O O Hf Hf O O O O O O Hf O O Hf Hf O O O O Hf O O Hf O O O Hf O Hf O Ge Ge O O O O Sr Sr O O", "tags": "0101000101110111110101010110000011101111000110111011010110100001100110101222221122222221122112121212111111122221122122211121221212122111112211111111111111", "positions_angstrom": [[0.085, 1.847, 6.35], [1.251, 8.406, 9.465], [5.733, 1.923, 9.013], [1.344, 4.795, 11.027], [9.48, 2.924, 5.719], [9.494, 8.159, 6.29], [8.336, 3.964, 6.346], [0.198, 9.369, 14.074], [6.788, 7.422, 6.06], [2.988, 4.536, 11.013], [6.846, 1.696, 10.18], [2.903, 10.748, 13.641], [6.843, 3.628, 5.771], [3.577, 6.055, 11.045], [4.77, 7.153, 11.13], [9.971, 3.404, 15.703], [5.974, 6.38, 11.898], [6.884, 9.356, 12.848], [8.656, 5.58, 6.241], [8.1, 6.999, 13.237], [0.212, 9.227, 6.641], [10.231, 4.578, 10.962], [4.4, 2.756, 8.618], [9.474, 4.082, 12.293], [8.275, 7.118, 6.722], [8.934, 7.133, 9.781], [1.698, 9.474, 10.522], [4.267, 8.167, 5.279], [3.259, 9.254, 6.029], [3.869, 7.798, 8.397], [1.657, 8.867, 5.918], [5.261, 3.991, 6.032], [8.092, 1.993, 13.255], [9.128, 5.564, 10.232], [1.168, 8.132, 14.491], [4.216, 2.88, 5.407], [2.472, 1.755, 13.927], [5.522, 9.938, 12.112], [6.769, 6.051, 13.291], [3.526, 3.555, 9.778], [1.594, 2.156, 5.801], [10.28, 0.24, 6.154], [2.362, 7.375, 8.825], [4.932, 7.727, 9.618], [1.338, 10.274, 13.211], [8.092, 7.309, 8.342], [8.35, 1.495, 9.459], [2.788, 1.292, 17.132], [7.14, 3.044, 11.053], [3.715, 9.208, 7.599], [8.001, 3.336, 12.451], [8.162, 8.108, 10.852], [5.203, 6.975, 5.958], [7.128, 4.465, 13.284], [8.313, 3.641, 7.926], [4.626, 8.588, 11.884], [8.165, 8.416, 12.468], [0.012, 2.103, 7.952], [10.491, 7.501, 9.928], [4.516, 6.73, 7.398], [3.172, 1.799, 6.078], [5.078, 5.465, 5.332], [3.427, 1.845, 7.689], [3.558, 3.744, 12.299], [10.171, 3.224, 10.062], [3.462, 0.288, 5.522], [4.916, 3.97, 7.644], [4.335, 0.351, 12.802], [6.243, 0.401, 10.977], [9.313, 2.744, 8.82], [2.504, 8.317, 15.365], [0.502, 9.185, 8.26], [10.396, 7.994, 17.679], [4.182, 4.828, 20.97], [1.705, 3.072, 22.727], [4.514, 6.577, 22.781], [9.764, 3.07, 22.782], [1.705, 6.575, 22.728], [5.519, 3.029, 18.734], [9.086, 6.505, 17.147], [3.071, 10.074, 21.254], [6.954, 10.076, 22.726], [5.659, 8.323, 22.356], [0.407, 4.819, 22.357], [4.181, 1.325, 20.97], [1.654, 8.325, 20.769], [0.406, 8.321, 22.356], [9.952, 9.886, 15.364], [7.966, 8.312, 17.004], [0.41, 1.32, 22.357], [8.322, 10.073, 21.254], [6.025, 6.353, 14.669], [4.997, 4.788, 17.102], [9.434, 1.322, 20.969], [4.022, 2.994, 17.235], [6.904, 8.321, 20.769], [0.353, 10.048, 18.941], [1.705, 10.072, 22.727], [5.62, 6.686, 18.421], [6.956, 6.576, 22.729], [0.372, 2.975, 19.025], [-0.039, 1.262, 17.284], [6.563, 4.837, 18.628], [2.034, 4.277, 16.754], [5.553, 10.133, 18.85], [1.542, 8.39, 18.699], [1.525, 4.714, 18.706], [3.07, 6.576, 21.255], [5.656, 1.323, 22.357], [4.513, 10.073, 22.781], [6.952, 3.072, 22.726], [4.139, 10.202, 17.4], [9.457, 9.969, 17.404], [9.764, 6.571, 22.779], [1.654, 4.824, 20.771], [3.306, 9.674, 14.805], [8.321, 3.07, 21.255], [8.321, 6.571, 21.254], [4.511, 3.077, 22.782], [2.905, 10.026, 19.095], [5.314, 1.338, 16.899], [4.338, 3.294, 15.107], [9.432, 4.819, 20.97], [8.106, 10.084, 19.032], [3.071, 3.076, 21.254], [6.904, 1.323, 20.77], [8.017, 3.095, 19.154], [5.656, 4.825, 22.358], [9.418, 3.023, 17.605], [6.901, 4.825, 20.771], [8.057, 6.589, 19.08], [1.654, 1.326, 20.77], [9.432, 8.322, 20.967], [6.706, 8.381, 18.578], [3.31, 6.942, 15.383], [2.43, 6.556, 19.029], [6.703, 1.36, 18.622], [1.687, 4.444, 14.062], [4.182, 8.325, 20.968], [9.764, 10.071, 22.781], [1.433, 1.281, 18.648], [10.212, 5.119, 18.08], [5.003, 6.635, 16.325], [2.425, 8.834, 16.907], [3.076, 3.394, 13.946], [0.711, 4.602, 15.509], [10.296, 6.077, 15.59], [8.002, 1.475, 17.092], [2.895, 3.135, 19.038], [5.237, 8.587, 16.834], [10.58, 0.495, 11.179], [6.9, 2.683, 15.231], [7.78, 4.76, 17.024], [9.601, 9.14, 12.829]]}, "run_times": ["melt and quench of 2 cells with the learned potential PET-MAD, 64 runs (154 atoms): 1,842 to 5,367 s each on 4 vCPUs (AMD EPYC, Intel Xeon).", "r²SCAN relaxation, 128 runs (154 atoms): 109 to 813 s each on 16 vCPUs (AMD EPYC, Intel Xeon).", "HSE06 single point, 4 runs (154 atoms): 447 to 645 s each on 16 vCPUs (AMD EPYC)."]}